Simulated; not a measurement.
{"formula": "CaB2C2", "space_group": "I4/mcm", "property": "point defect", "of": {"defect": "interstitial H"}, "method": {"name": "HSE06 supercell at one k-point, with the atoms held where r²SCAN left them after a search in PBEsol, and corrected for its size", "program": "VASP 6.6.1, with our DFT code for the band gap and the permittivities, and pydefect 0.10.1 for the correction", "known_error": "Hydrogen's levels were 0.09 eV from measured ones on average in eight semiconductors."}, "notes": ["Charges from +1 to −1 were calculated, in a supercell of 80 atoms whose images lie 10.6 Å apart. There, at one mean-value k-point, away from Γ, VASP relaxed nine defect structures with PBEsol, and then, with r²SCAN, the best at each charge that the defect held. A relaxation stops, often at its first step in the second functional, once it is predicted to gain under 4 meV more in the first or 8 meV in the second, and that gain is counted. One that runs out of steps may have up to 50 meV left. The size correction (after Kumagai and Oba) uses a static permittivity of 16 to 20 by axis.", "Only its likeliest places were calculated, so a lower one may have been missed. Only the nearest neighbours are listed, so longer bonds may be left out.", "A shallow level's depth isn't the hybrid's own, since the model takes its mass and permittivity from the study in r²SCAN."], "caution": "Some of these results are doubtful; see the notes after them.", "structure": {"cell": {"a": 5.346, "c": 7.391}, "sites": [["Ca", "4a", 0, 0, 0.25], ["B", "8h", 0.1385, 0.6385, 0], ["C", "8h", 0.3404, 0.8404, 0]], "relaxed_in": "r²SCAN", "starting_structure": "a calculated one from the Materials Project"}, "values": {"host_band_gap_eV": 1.0, "stable_charges": [1, 0], "transition_levels": [{"charges": "+1/0", "above_valence_band_eV": 0.97, "below_conduction_band_eV": 0.03, "kind": "shallow donor"}]}, "ground_state": {"method": "r²SCAN", "program": "our DFT code", "energy_above_hull_meV_per_atom": 0, "magnetic_order": "none"}, "notes_on_the_results": {"notes": ["VASP then ran HSE06 on three of the defect's structures and on the perfect cell, with the atoms held. Those are the states that were stable in r²SCAN or might become so, and the hybrid hasn't tested any other charge. The valence-band top is the perfect cell's highest level, moved by r²SCAN's step from its k-point to the true top, and the gap of 1.0 eV is HSE06's by our DFT code.", "As the Fermi level rises through the gap, the defect's charge goes from +1 to 0. (+1/0) is shallow: no deeper state of its electron was found, and a hydrogen-like model with a calculated band mass of 0.64 free-electron masses binds it by roughly 0.025 eV. No negative state was found to be stable in the gap (though the crossing (+1/−1) lies only 0.13 eV inside the conduction band).", "Counting from the valence-band top, the study from r²SCAN's energies, in the same gap, has (+1/0) shallow, about 0.025 eV from the conduction-band bottom by a hydrogen-like model.", "At a charge of +1, it has 1 C at 1.13 Å.", "In HSE06 some of the charge is in a band at a charge of 0, so that state is left out.", "These further numbers aren't settled. A state at a charge of 0 isn't counted, since some of the charge is in a band. If it is counted, then by HSE06's own states, at +1, 0 and −1, (+1/0) lies 0.16 eV inside the conduction band. The energy of so spread an electron depends on the cell. At its one k-point, the perfect crystal's lowest empty level lies 0.49 eV above the conduction-band bottom, and the electron gains up to 0.15 eV by exchange with itself.", "The remaining notes are on the crystal's structure and ground state.", "At its size, the gap in r²SCAN is typically 20 to 40% too narrow, by our tests, and can be under half the real one."]}, "run_times": {"this_property": ["Our DFT code, r²SCAN single point (10 atoms, 5×5×5 k-mesh): 6 s on 4 vCPUs (AMD EPYC).", "Our DFT code, HSE06 single point with band energies (10 atoms, 5×5×5 k-mesh, bands at 6 k-points): 40 s on 16 vCPUs (AMD EPYC).", "Our DFT code, r²SCAN single point with band energies (10 atoms, 6×6×6 k-mesh, bands at 4 k-points): 8 s on 4 vCPUs (AMD EPYC).", "Our DFT code, r²SCAN DFPT Γ-point phonons, permittivity and Born charges with their ground state (10 atoms, 192 k-points, 9×9×9 k-mesh for the density and further k-points of its own for the field's response): 22 s on 16 vCPUs (AMD EPYC).", "pydefect, finite-size charge corrections, 11 runs: 2 to 4 s each on 4 vCPUs (AMD EPYC), summing to 27 s.", "Its runs, timed or not, include those on the perfect crystal, and the semilocal search for the defect's structures."]}}